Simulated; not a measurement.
{"material": "amorphous SiO₂/largely crystalline HfO₂ with an oxide layer of 75% Al and 25% Ge", "family": "dipole layers between amorphous silica and largely crystalline hafnia", "design": {"dopant": "Ge", "codopant": "Al", "share": 75}, "added_cations_1e14_per_cm2": {"Al": 5.44, "Ge": 1.81}, "method": "Learned potentials made this structure. NEP89 quenched the two films, and PET-MAD relaxed them, and then, with every mass set to 25 u, melted the middle of the stack at 5000 K, held it at 3200 K for 4.5 ps, cooled it to 1400 K in 9 ps and then to 100 K, and relaxed it. r²SCAN at 500 eV (PAW, Γ point, dipole correction) then relaxed it for up to 12 steps, towards 0.12 eV/Å. Atoms tagged 0 stayed where the potentials put them, and those tagged 2 moved as one body. The undoped stacks' and crystalline oxides' values were calculated beforehand in the DFT code, with the same PAW files. A threshold shift is the vacuum step of a blank, which is the same stack with a layer of HfO₂, less this stack's.", "check_against_measurements": "This method missed its check: for six elements, differences between mean shifts were 0.32 V off, where 0.25 was allowed and predicting no change gives 0.44. That supports a large change's direction, and not its size. The other quantities are unchecked. Measured with Al alone, in other stacks: +40 mV for each 10¹⁴/cm² (Suarez-Segovia et al., IEEE Electron Device Letters), and +0.12 V for 0.56 nm of its oxide (Zheng et al., IEEE Transactions on Electron Devices, 2022). No measured shift was compared for Ge.", "limits": "There is no silicon channel, gate metal or fixed charge, and the layer was put at the interface by hand. The potentials have no explicit long-range electrostatics. PET-MAD's energies favour large dipoles more than r²SCAN's do, so it probably exaggerates differences between layers. The slab's free faces can set its gap. The melt's height is fixed by an assumed volume for each oxide, which the added thickness mostly repeats.", "note": "This is one small glass. Its step scatters from glass to glass by 0.6 to 1.2 V, depending on the layer, so only the mean of many is a prediction. A state's shares are as the DFT code divides it among the atoms, and another division would give other shares.", "zero_of_the_shifts": "The blank only adds HfO₂ to HfO₂, which should shift nothing, yet its vacuum step lies 0.26 ± 0.05 V from that of the stack with no layer, for an unknown cause. So the zero of these shifts is unsure by about that much, and those from the blank were mostly more negative than the measured ones.", "threshold_shift_of_all_cells_V": {"mean": 0.224, "standard_error": 0.083, "cells": 125, "mean_from_the_stack_with_no_layer": 0.476}, "r2SCAN": {"vacuum_step_hafnia_less_silica_eV": -1.208, "slab_gap_eV": 3.776, "highest_filled_state_shares": {"O": 0.94, "Si": 0.01, "Hf": 0.03, "Ge": 0.0, "Al": 0.02}, "lowest_empty_state_shares": {"O": 0.43, "Si": 0.01, "Hf": 0.53, "Ge": 0.03, "Al": 0.01}, "threshold_shift_V": -0.411, "largest_force_left_eV_per_angstrom": 0.119, "dopants": {"Al": {"effective_coordination_number": 4.16, "oxygen_bond_angstrom": 1.786, "share_of_its_oxygens_on_Si": 0.37, "share_of_its_oxygens_on_Hf": 0.53}, "Ge": {"effective_coordination_number": 3.98, "oxygen_bond_angstrom": 1.753, "share_of_its_oxygens_on_Si": 0.12, "share_of_its_oxygens_on_Hf": 0.75}}, "Si_O_Si_bridges": 44, "oxygens_on_one_Si": 8, "O_O_bonds": 0}, "structure_from_the_learned_potentials": {"cell_angstrom": [10.5, 10.5, 29.0], "elements": "O O O O O O Si Si O Si Si O Si Si O O O Si O O O O O Si O Si O O O O O O Si O O Si Si Si O Si O O O O Si O O O Si O O Si Si Si O Si O O O Si O Si O O O Si O O O Si O O O Hf O Hf O O Hf O O O O O Hf Hf O O O O O O Hf O Hf O O O O Hf O O O O O O Hf Hf Hf Hf O O Hf O O O Hf Hf O O O Hf O O O Hf Hf Hf O Hf O O O Hf Hf O O Hf O O O O O Hf O O O Ge O Al Al O O O O Al O O O O Al Ge O Al Al", "tags": "010010110101110000001111100001100101110110010101000011100010001111111111211221122212122212112112111122211112121122222122212122222121121112112111111111111111111111111", "positions_angstrom": [[6.141, 8.973, 7.565], [5.132, 2.519, 12.988], [9.391, 1.949, 9.325], [10.166, 5.298, 6.519], [0.867, 7.577, 10.056], [6.963, 2.756, 8.677], [8.363, 3.226, 9.483], [0.81, 1.142, 12.603], [1.742, 6.793, 5.747], [4.575, 8.598, 10.66], [8.683, 5.002, 7.125], [8.187, 0.006, 11.686], [5.065, 2.541, 11.39], [2.218, 8.869, 12.864], [5.403, 3.307, 6.719], [3.148, 7.397, 7.923], [1.824, 9.548, 8.248], [3.17, 6.574, 6.519], [3.683, 3.306, 8.697], [4.172, 9.455, 9.314], [6.0, 9.312, 10.996], [7.58, 1.578, 13.754], [9.365, 6.412, 11.422], [0.094, 0.894, 9.61], [4.652, 6.967, 10.537], [0.199, 6.823, 6.269], [8.494, 9.266, 6.841], [4.538, 7.1, 5.79], [6.724, 8.22, 5.269], [0.437, 0.677, 11.156], [1.944, 3.787, 10.562], [7.877, 6.436, 6.903], [0.592, 8.653, 8.835], [1.504, 1.619, 9.087], [10.077, 9.801, 9.318], [6.962, 0.078, 10.597], [0.407, 6.882, 11.471], [7.407, 8.746, 15.395], [7.638, 0.006, 9.079], [8.128, 5.345, 11.641], [8.314, 8.64, 16.791], [3.407, 5.007, 6.77], [8.854, 4.558, 8.698], [1.142, 5.566, 12.086], [5.357, 8.448, 6.208], [2.76, 8.168, 14.248], [4.016, 9.436, 6.55], [3.648, 1.888, 10.831], [8.147, 7.855, 6.059], [7.968, 3.675, 6.439], [6.979, 1.038, 6.732], [7.304, 10.127, 7.552], [2.666, 2.603, 9.731], [5.495, 5.582, 10.211], [8.224, 9.502, 14.195], [4.506, 4.257, 7.686], [0.11, 7.644, 7.671], [5.345, 5.358, 8.599], [6.31, 9.846, 16.017], [3.329, 9.028, 7.998], [9.567, 7.525, 5.291], [6.842, 2.643, 7.067], [8.34, 3.79, 11.021], [10.014, 0.673, 13.562], [3.412, 8.858, 11.785], [8.36, 0.31, 13.264], [5.153, 4.128, 10.903], [0.674, 9.208, 15.844], [6.982, 5.972, 10.667], [1.786, 4.077, 12.155], [1.833, 10.459, 13.189], [3.219, 7.949, 19.853], [10.369, 3.733, 23.729], [10.161, 9.637, 17.888], [10.382, 7.884, 18.949], [10.368, 10.423, 22.203], [5.118, 9.305, 21.916], [6.838, 5.621, 20.069], [5.121, 6.703, 19.566], [5.117, 6.583, 21.717], [5.118, 4.053, 21.907], [6.866, 3.734, 23.726], [3.494, 9.853, 16.298], [8.618, 9.308, 21.91], [5.194, 1.735, 19.59], [6.868, 5.172, 22.197], [10.37, 6.539, 23.668], [10.366, 1.29, 23.68], [7.388, 8.115, 19.444], [1.617, 9.303, 21.912], [10.487, 5.504, 20.1], [5.161, 8.283, 18.265], [1.617, 7.831, 23.3], [3.372, 0.203, 20.059], [3.49, 4.13, 18.229], [8.619, 4.058, 21.914], [10.349, 0.168, 19.998], [2.391, 7.796, 17.427], [7.328, 5.332, 16.258], [6.816, 9.526, 18.207], [5.126, 1.332, 21.719], [8.618, 6.586, 21.714], [3.365, 8.979, 23.731], [6.731, 0.214, 20.029], [7.331, 2.722, 16.024], [1.606, 2.671, 17.876], [6.915, 4.148, 17.667], [1.618, 2.584, 23.305], [8.659, 6.664, 19.647], [5.117, 7.832, 23.303], [3.404, 5.432, 19.969], [6.913, 2.781, 19.723], [10.37, 5.17, 22.197], [3.368, 6.537, 23.672], [1.622, 6.58, 21.714], [10.366, 8.98, 23.727], [3.368, 10.417, 22.202], [10.403, 4.131, 18.458], [6.867, 6.54, 23.671], [6.868, 8.981, 23.729], [8.619, 1.338, 21.719], [1.595, 1.411, 19.609], [1.62, 4.051, 21.91], [1.674, 1.504, 15.126], [3.369, 3.731, 23.728], [3.369, 5.169, 22.198], [8.617, 7.836, 23.299], [5.119, 2.586, 23.301], [3.37, 1.289, 23.672], [8.578, 1.614, 19.689], [1.614, 1.331, 21.722], [5.086, 5.432, 18.028], [6.71, 7.451, 14.791], [6.868, 10.424, 22.204], [1.643, 6.738, 19.461], [3.012, 3.827, 15.959], [5.131, 2.971, 17.902], [8.618, 2.585, 23.306], [5.064, 0.367, 17.996], [10.447, 2.73, 19.898], [6.872, 1.291, 23.68], [0.926, 2.737, 12.692], [1.563, 10.384, 18.187], [3.454, 9.402, 18.471], [2.981, 4.106, 13.194], [6.206, 1.498, 10.828], [8.739, 5.26, 18.285], [1.523, 2.906, 16.096], [4.834, 1.858, 15.253], [8.998, 2.349, 16.329], [4.901, 0.414, 16.166], [0.838, 8.106, 12.491], [10.378, 3.569, 16.137], [9.801, 0.8, 16.305], [1.615, 5.246, 18.094], [6.806, 5.68, 14.649], [3.339, 2.722, 19.718], [8.793, 2.824, 18.01], [7.722, 5.268, 13.182], [5.595, 4.32, 14.612], [6.352, 2.588, 14.491], [2.337, 8.593, 15.876], [8.499, 0.181, 18.288], [0.421, 0.288, 15.106], [4.056, 3.448, 14.4]]}, "structure_after_r2SCAN": {"cell_angstrom": [10.5, 10.5, 29.0], "elements": "O O O O O O Si Si O Si Si O Si Si O O O Si O O O O O Si O Si O O O O O O Si O O Si Si Si O Si O O O O Si O O O Si O O Si Si Si O Si O O O Si O Si O O O Si O O O Si O O O Hf O Hf O O Hf O O O O O Hf Hf O O O O O O Hf O Hf O O O O Hf O O O O O O Hf Hf Hf Hf O O Hf O O O Hf Hf O O O Hf O O O Hf Hf Hf O Hf O O O Hf Hf O O Hf O O O O O Hf O O O Ge O Al Al O O O O Al O O O O Al Ge O Al Al", "tags": "010010110101110000001111100001100101110110010101000011100010001111111111211221122212122212112112111122211112121122222122212122222121121112112111111111111111111111111", "positions_angstrom": [[6.141, 8.973, 7.565], [5.164, 2.622, 12.96], [9.391, 1.949, 9.325], [10.166, 5.298, 6.519], [0.904, 7.594, 10.046], [6.963, 2.756, 8.677], [8.362, 3.229, 9.484], [0.811, 1.203, 12.565], [1.742, 6.793, 5.747], [4.57, 8.626, 10.677], [8.683, 5.002, 7.125], [8.162, 0.107, 11.684], [5.047, 2.589, 11.374], [2.191, 8.947, 12.86], [5.403, 3.307, 6.719], [3.148, 7.397, 7.923], [1.824, 9.548, 8.248], [3.17, 6.574, 6.519], [3.683, 3.306, 8.697], [4.172, 9.455, 9.314], [5.993, 9.344, 11.013], [7.597, 1.74, 13.732], [9.371, 6.453, 11.366], [0.097, 0.895, 9.598], [4.65, 6.996, 10.546], [0.199, 6.823, 6.269], [8.494, 9.266, 6.841], [4.538, 7.1, 5.79], [6.724, 8.22, 5.269], [0.455, 0.67, 11.14], [1.918, 3.854, 10.498], [7.877, 6.436, 6.903], [0.592, 8.653, 8.835], [1.499, 1.635, 9.076], [10.077, 9.801, 9.318], [6.942, 0.114, 10.591], [0.406, 6.938, 11.46], [7.322, 8.906, 15.359], [7.638, 0.006, 9.079], [8.131, 5.396, 11.596], [8.181, 8.818, 16.784], [3.407, 5.007, 6.77], [8.854, 4.558, 8.698], [1.14, 5.627, 12.07], [5.357, 8.448, 6.208], [2.687, 8.259, 14.269], [4.016, 9.436, 6.55], [3.604, 1.953, 10.86], [8.147, 7.855, 6.059], [7.968, 3.675, 6.439], [6.979, 1.038, 6.732], [7.304, 10.127, 7.552], [2.643, 2.634, 9.721], [5.492, 5.617, 10.201], [8.2, 9.65, 14.195], [4.506, 4.257, 7.686], [0.11, 7.644, 7.671], [5.345, 5.358, 8.599], [6.232, 10.039, 15.924], [3.329, 9.028, 7.998], [9.567, 7.525, 5.291], [6.842, 2.643, 7.067], [8.33, 3.82, 11.013], [10.008, 0.787, 13.532], [3.404, 8.895, 11.799], [8.346, 0.446, 13.257], [5.139, 4.171, 10.883], [0.629, 9.45, 15.838], [6.991, 6.008, 10.611], [1.764, 4.134, 12.093], [1.835, 10.547, 13.189], [3.196, 8.292, 19.825], [10.354, 4.077, 23.642], [10.161, 9.947, 17.88], [10.306, 8.197, 18.904], [10.352, 10.768, 22.117], [5.103, 9.65, 21.829], [6.832, 5.869, 20.004], [5.172, 7.042, 19.478], [5.102, 6.928, 21.63], [5.103, 4.398, 21.82], [6.851, 4.078, 23.64], [3.422, 10.071, 16.229], [8.602, 9.653, 21.824], [5.162, 2.032, 19.497], [6.853, 5.516, 22.11], [10.355, 6.884, 23.582], [10.35, 1.634, 23.594], [7.162, 8.31, 19.415], [1.602, 9.648, 21.825], [10.463, 5.827, 20.011], [5.08, 8.57, 18.13], [1.602, 8.176, 23.214], [3.375, 0.553, 19.978], [3.485, 4.458, 18.152], [8.604, 4.403, 21.828], [10.332, 0.489, 19.91], [2.316, 8.06, 17.441], [7.367, 5.524, 16.157], [6.759, 9.782, 18.134], [5.11, 1.677, 21.633], [8.603, 6.93, 21.627], [3.35, 9.324, 23.644], [6.689, 0.506, 19.947], [7.292, 2.92, 15.983], [1.576, 2.964, 17.795], [6.889, 4.414, 17.601], [1.603, 2.929, 23.218], [8.617, 6.975, 19.56], [5.102, 8.177, 23.217], [3.391, 5.775, 19.87], [6.896, 3.065, 19.616], [10.355, 5.514, 22.111], [3.353, 6.881, 23.586], [1.607, 6.925, 21.628], [10.351, 9.325, 23.641], [3.353, 10.762, 22.116], [10.383, 4.442, 18.386], [6.852, 6.884, 23.585], [6.853, 9.326, 23.642], [8.604, 1.683, 21.633], [1.589, 1.758, 19.531], [1.605, 4.396, 21.824], [1.646, 1.741, 15.075], [3.354, 4.075, 23.641], [3.354, 5.514, 22.111], [8.602, 8.18, 23.212], [5.104, 2.93, 23.215], [3.355, 1.633, 23.585], [8.559, 1.91, 19.595], [1.599, 1.676, 21.636], [5.108, 5.736, 17.957], [6.644, 7.615, 14.716], [6.853, 10.768, 22.118], [1.647, 7.045, 19.383], [2.993, 4.087, 15.878], [5.095, 3.264, 17.824], [8.603, 2.93, 23.219], [5.031, 0.639, 17.904], [10.43, 3.05, 19.83], [6.857, 1.636, 23.593], [0.883, 2.803, 12.598], [1.552, 10.706, 18.132], [3.412, 9.702, 18.428], [2.962, 4.14, 13.121], [6.154, 1.521, 10.787], [8.703, 5.554, 18.227], [1.502, 3.173, 16.016], [4.789, 2.071, 15.222], [8.98, 2.628, 16.249], [4.841, 0.607, 16.086], [0.817, 8.179, 12.467], [10.36, 3.835, 16.029], [9.771, 1.072, 16.272], [1.597, 5.538, 18.018], [6.788, 5.843, 14.569], [3.313, 3.063, 19.64], [8.802, 3.109, 17.929], [7.72, 5.369, 13.134], [5.575, 4.497, 14.539], [6.344, 2.748, 14.451], [2.274, 8.792, 15.861], [8.46, 0.418, 18.247], [0.399, 0.529, 15.107], [4.049, 3.606, 14.365]]}, "run_times": ["melt and quench of 2 cells with the learned potential PET-MAD, 64 runs (165 atoms): 2,256 to 6,742 s each on 4 vCPUs (AMD EPYC, Intel Xeon).", "r²SCAN relaxation, 128 runs (165 atoms): 96 to 715 s each on 16 vCPUs (AMD EPYC, Intel Xeon).", "HSE06 single point, 4 runs (165 atoms): 383 to 537 s each on 16 vCPUs (AMD EPYC)."]}